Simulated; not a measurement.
{"formula": "WCr2Ga", "space_group": "P4/mmm", "property": "optical response and colour of a metal", "method": {"name": "r²SCAN", "program": "dft", "known_error": "In our tests on 21 metals, its reflectance near 633 nm missed the measured one by 4 percentage points in the median, but by 19 to 28 in copper, TiN and AuAl₂, and in an earlier test by 38 in VN."}, "notes": ["The spectrum is that of independent particles, without local fields or spin–orbit coupling. The free electrons' damping isn't calculated, but taken as 0.1 eV. The transitions between bands are smeared by 0.1 eV, and their lifetimes, which would smooth peaks and dips, are left out.", "A reflectance is a flat surface's at normal incidence, and the colour is that of its mirror reflection in daylight. They and ε are means over polarisations. The film is free-standing and has that mean ε, and the sunlight is AM1.5G. The sphere is far smaller than the wavelength, and a value for a range is a mean over photon energy.", "These are the figures of the magnetic order that is given, and can change much with that order. The plasma energy and colour can be far off if the moments are false.", "The lowest plasmon is taken as the first energy at which ε₁ rises through zero with an ε₂ under 2, or under 5 if that zero is sharp. The strongest peak of energy loss can lie far higher. Over 8 eV ε₁ often grazes zero, so the plasmon can be many eV wide, and another zero could have counted. Its energy hasn't been tested against measurement.", "The remaining notes are on the crystal's structure and ground state.", "r²SCAN puts the magnetic metals Cr, Fe and Co too low in energy beside many of their compounds, so one that has been made can seem unstable, most of all where that element is among its competing phases.", "The magnetic orders were compared without spin–orbit coupling, which is strong on W, and can change which is lowest.", "r²SCAN can give a metal moments that are too large, or that the real one lacks, and can choose the wrong order."], "caution": "The crystal's structure or ground state is in some doubt; see the notes after the results.", "values": {"unscreened_plasma_energy_of_free_electrons_eV": 2.72, "least_unscreened_plasma_energy_over_polarisations_eV": 2.13, "polarisation_of_plasmon_and_onset": "across c", "lowest_plasmon_eV": 21.45, "interband_onset_eV": null, "reflectance_percent": {"450 nm": 53, "550 nm": 56, "633 nm": 53, "650 nm": 52}, "permittivity_at_633_nm": {"ε1": 23, "ε2": 24}, "interband_ε2": {"0.5 eV": 17, "0.75 eV": 20, "1 eV": 21, "1.25 eV": 20, "1.5 eV": 22, "2 eV": 25, "3 eV": 22, "5 eV": 15}, "colour_CIELAB": {"L*": 79, "a*": -3, "b*": 2, "C*": 3}, "sunlight_absorbed_by_an_opaque_piece_percent": 47, "daylight_through_a_10_nm_film_percent": 13, "width_of_hyperbolic_range_eV": 0.0, "absorption_of_a_small_sphere_in_water_um2_per_um3": {"400 to 700 nm": 7.8, "700 to 1350 nm": 2.9}, "mean_interband_ε2_from_800_to_2500_nm": 20}, "structure": {"cell": {"a": 3.072, "c": 5.823}, "sites": [["W", "1a", 0, 0, 0], ["Cr", "2h", 0.5, 0.5, 0.2459], ["Ga", "1b", 0, 0, 0.5]], "relaxed_in": "r²SCAN", "starting_structure": "a calculated one from the Alexandria database"}, "ground_state": {"method": "r²SCAN", "program": "dft", "energy_above_hull_meV_per_atom": 121, "magnetic_order": "ferrimagnetic"}, "notes_on_the_results": {"notes": ["The free electrons' plasma energy is 2.72 eV (3.0 across c and 2.1 along c). The plasmon is given for light polarised across c, where the crystal conducts best. That polarisation's ε₁ first rises through zero at 0.48 eV, but with an ε₂ of 27 that is too damped to count as a plasmon. The lowest zero that is sharp, or has little loss, is the plasmon at 21.45 eV.", "Up to 8 eV, the mean ε₂ of the transitions between bands has a local peak of 31 at 2.2 eV. For light polarised across c, the ε₂ of the transitions between bands is already over 1 at 0.3 eV, the lowest energy that is looked at, so no onset is given. A clear window, in which it stays under 1 just above the plasmon, is looked for only where the plasmon lies under 5 eV.", "The absorption of a small sphere of it in water has no strong, clear peak between 0.5 and 5 eV, but rises to 36 μm² per μm³ by 5 eV. The sphere's plasmon needs ε₁ near −3.5 and a small ε₂.", "From 3.71 eV to 3.87 eV, ε₁ is negative for one polarisation and positive for another, and that is the widest of several such stretches. But to count as hyperbolic it has to be larger in size than ε₂ in both, and no such range is 0.05 eV wide. Within that stretch it comes nearest at 3.80 eV, where ε is 0.69 + 18i across c and −0.27 + 22i along c.", "The remaining notes are on the crystal's structure and ground state.", "Another structure of this formula, one built by analogy in space group Fm-3m, lies 14 meV per atom below the crystal."]}, "run_times": {"this_property": ["r²SCAN single point with independent-particle optics (4 atoms, 3,600 k-points, 1,800-point k-mesh for the optics, 62 bands, k·p interpolation between the k-points, spin-polarised): 82 s on 4 vCPUs (AMD EPYC)."]}}